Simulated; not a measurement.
{"formula": "Ba2GdInTe5", "space_group": "Cmc2_1", "property": "formation and cohesive energy", "units": {"formation energy": "eV per atom", "cohesive energy": "eV per atom"}, "notes": ["These energies are for 0 K, without zero-point motion, and without spin–orbit coupling unless their method names it.", "The starting structure is a measured one from the Crystallography Open Database, with 18 atoms in the primitive cell.", "Each ground state has the lowest of a few collinear magnetic orders, which needn't be the real crystal's.", "A method without structure_from relaxed the crystal itself. Its time sums all of its runs on this crystal, with any search of magnetic orders. A method with structure_from starts from that ground state, whose runs its time leaves out, and so does one with relaxed_again_from, which then relaxes the crystal by its own method. Runs on elements and free atoms, which many crystals share, are mostly left out too. Machines differ, so like runs' times can differ severalfold. K-points are counted before symmetry."], "calculated": {"the local density approximation": [{"method": "LDA", "program": "our DFT code", "notes": ["Its PAW files were made for PBE, and in tests two programs' LDA formation energies typically differed by 0.01 eV per atom, and by 0.02 in oxides."], "values": {"formation energy": -1.327}, "magnetic_order": "antiferromagnetic", "vCPU_hours": 4.4, "longest_run": "Our DFT code, LDA single point (36 atoms, 10 k-points, spin-polarised, light settings): 4.0 min on 4 vCPUs (AMD EPYC)", "notes_on_the_results": {"notes": ["Its formation energy is from bcc Ba (space group Im-3m), hcp Gd (space group P6_3/mmc, antiferromagnetic in LDA, unlike the real metal), tetragonal In (space group I4/mmm) and trigonal Te (space group P3_121)."]}}], "GGAs": [{"method": "AM05", "program": "VASP 6.6.1", "values": {"formation energy": -1.3}, "magnetic_order": "ferromagnetic, undecided", "notes_on_the_results": {"notes": ["Its formation energy is from bcc Ba (space group Im-3m), hcp Gd (space group P6_3/mmc, antiferromagnetic in AM05, unlike the real metal), tetragonal In (space group I4/mmm) and trigonal Te (space group P3_121)."]}}, {"method": "BLYP", "program": "our DFT code", "values": {"formation energy": -1.398}, "magnetic_order": "antiferromagnetic", "vCPU_hours": 4.2, "longest_run": "Our DFT code, BLYP relaxation (36 atoms, 40 k-points, spin-polarised, 2 steps): 4.5 min on 16 vCPUs (AMD EPYC)", "notes_on_the_results": {"notes": ["Its formation energy is from bcc Ba (space group Im-3m), hcp Gd (space group P6_3/mmc, antiferromagnetic in BLYP, unlike the real metal), tetragonal In (space group I4/mmm) and trigonal Te (space group P3_121)."]}}, {"method": "PBE", "program": "VASP 6.6.1", "values": {"formation energy": -1.327}, "magnetic_order": "antiferromagnetic, undecided", "notes_on_the_results": {"notes": ["Its formation energy is from bcc Ba (space group Im-3m), hcp Gd (space group P6_3/mmc, antiferromagnetic in PBE, unlike the real metal), tetragonal In (space group I4/mmm) and trigonal Te (space group P3_121)."]}}, {"method": "PBE", "program": "our DFT code", "values": {"formation energy": -1.329}, "magnetic_order": "antiferromagnetic", "vCPU_hours": 4.1, "longest_run": "Our DFT code, PBE single point with band energies (36 atoms, 40 k-points, bands at 68 k-points, spin-polarised): 3.8 min on 16 vCPUs (AMD EPYC)", "notes_on_the_results": {"notes": ["Its formation energy is from bcc Ba (space group Im-3m), hcp Gd (space group P6_3/mmc, antiferromagnetic in PBE, unlike the real metal), tetragonal In (space group I4/mmm) and trigonal Te (space group P3_121)."]}}, {"method": "PBEsol", "program": "our DFT code", "values": {"formation energy": -1.312}, "magnetic_order": "antiferromagnetic", "vCPU_hours": 5.3, "longest_run": "Our DFT code, PBEsol single point with band energies (36 atoms, 40 k-points, bands at 63 k-points, spin-polarised): 8.7 min on 16 vCPUs (AMD EPYC)", "notes_on_the_results": {"notes": ["Its formation energy is from bcc Ba (space group Im-3m), hcp Gd (space group P6_3/mmc, antiferromagnetic in PBEsol, unlike the real metal), tetragonal In (space group I4/mmm) and trigonal Te (space group P3_121)."]}}, {"method": "PBEsol", "program": "VASP 6.6.1", "values": {"formation energy": -1.31}, "magnetic_order": "antiferromagnetic, undecided", "notes_on_the_results": {"notes": ["Its formation energy is from bcc Ba (space group Im-3m), hcp Gd (space group P6_3/mmc, antiferromagnetic in PBEsol, unlike the real metal), tetragonal In (space group I4/mmm) and trigonal Te (space group P3_121)."]}}, {"method": "revPBE", "program": "our DFT code", "values": {"formation energy": -1.335}, "magnetic_order": "antiferromagnetic", "vCPU_hours": 4.6, "longest_run": "Our DFT code, revPBE single point with band energies (36 atoms, 40 k-points, bands at 68 k-points, spin-polarised): 7.5 min on 16 vCPUs (Intel Xeon)"}, {"method": "RPBE", "program": "our DFT code", "values": {"formation energy": -1.323}, "magnetic_order": "antiferromagnetic", "vCPU_hours": 6.4, "longest_run": "Our DFT code, RPBE relaxation (18 atoms, 40 k-points, spin-polarised, 10 steps): 4.3 min on 16 vCPUs (AMD EPYC)"}], "GGAs with dispersion forces": [{"method": "BEEF-vdW", "program": "VASP 6.6.1", "values": {"formation energy": -1.354}, "magnetic_order": "antiferromagnetic, undecided", "notes_on_the_results": {"notes": ["Its formation energy is from bcc Ba (space group Im-3m), hcp Gd (space group P6_3/mmc, antiferromagnetic in BEEF-vdW, unlike the real metal), tetragonal In (space group I4/mmm) and trigonal Te (space group P3_121)."]}}, {"method": "optB86b-vdW", "program": "VASP 6.6.1", "values": {"formation energy": -1.353}, "magnetic_order": "ferromagnetic, undecided", "notes_on_the_results": {"notes": ["Its formation energy is from bcc Ba (space group Im-3m), hcp Gd (space group P6_3/mmc, antiferromagnetic in optB86b-vdW, unlike the real metal), tetragonal In (space group I4/mmm) and trigonal Te (space group P3_121)."]}}, {"method": "optB88-vdW", "program": "VASP 6.6.1", "values": {"formation energy": -1.386}, "magnetic_order": "antiferromagnetic, undecided", "notes_on_the_results": {"notes": ["Its formation energy is from bcc Ba (space group Im-3m), hcp Gd (space group P6_3/mmc, antiferromagnetic in optB88-vdW, unlike the real metal), tetragonal In (space group I4/mmm) and trigonal Te (space group P3_121)."]}}, {"method": "PBE+D3", "program": "our DFT code", "values": {"formation energy": -1.323}, "magnetic_order": "antiferromagnetic", "vCPU_hours": 3.1, "longest_run": "Our DFT code, PBE+D3 single point with band energies (36 atoms, 40 k-points, bands at 63 k-points, spin-polarised): 2.6 min on 16 vCPUs (AMD EPYC)", "notes_on_the_results": {"notes": ["Its formation energy is from bcc Ba (space group Im-3m), hcp Gd (space group P6_3/mmc, antiferromagnetic in PBE+D3, unlike the real metal), fcc In (space group Fm-3m, not its usual form) and trigonal Te (space group P3_121)."]}}, {"method": "rev-vdW-DF2", "program": "VASP 6.6.1", "values": {"formation energy": -1.344}, "magnetic_order": "antiferromagnetic, undecided", "notes_on_the_results": {"notes": ["Its formation energy is from bcc Ba (space group Im-3m), hcp Gd (space group P6_3/mmc, antiferromagnetic in rev-vdW-DF2, unlike the real metal), tetragonal In (space group I4/mmm) and trigonal Te (space group P3_121)."]}}, {"method": "revPBE+D3", "program": "our DFT code", "values": {"formation energy": -1.313}, "magnetic_order": "antiferromagnetic", "vCPU_hours": 3.6, "longest_run": "Our DFT code, revPBE+D3 single point with band energies (36 atoms, 40 k-points, bands at 58 k-points, spin-polarised): 5.2 min on 16 vCPUs (Intel Xeon)", "notes_on_the_results": {"notes": ["Its formation energy is from bcc Ba (space group Im-3m), hcp Gd (space group P6_3/mmc, antiferromagnetic in revPBE+D3, unlike the real metal), fcc In (space group Fm-3m, not its usual form) and trigonal Te (space group P3_121)."]}}, {"method": "rVV10", "program": "VASP 6.6.1", "values": {"formation energy": -1.316}, "magnetic_order": "antiferromagnetic, undecided", "notes_on_the_results": {"notes": ["Its formation energy is from bcc Ba (space group Im-3m), hcp Gd (space group P6_3/mmc, antiferromagnetic in rVV10, unlike the real metal), fcc In (space group Fm-3m, not its usual form) and trigonal Te (space group P3_121)."]}}, {"method": "vdW-DF-cx", "program": "VASP 6.6.1", "values": {"formation energy": -1.34}, "magnetic_order": "antiferromagnetic, undecided", "notes_on_the_results": {"notes": ["Its formation energy is from bcc Ba (space group Im-3m), hcp Gd (space group P6_3/mmc, antiferromagnetic in vdW-DF-cx, unlike the real metal), tetragonal In (space group I4/mmm) and trigonal Te (space group P3_121)."]}}, {"method": "vdW-DF2", "program": "VASP 6.6.1", "values": {"formation energy": -1.384}, "magnetic_order": "ferromagnetic, undecided", "notes_on_the_results": {"notes": ["Its formation energy is from bcc Ba (space group Im-3m), hcp Gd (space group P6_3/mmc, antiferromagnetic in vdW-DF2, unlike the real metal), tetragonal In (space group I4/mmm) and trigonal Te (space group P3_121)."]}}, {"method": "vdW-DF3-opt2", "program": "VASP 6.6.1", "values": {"formation energy": -1.341}, "magnetic_order": "antiferromagnetic, undecided", "notes_on_the_results": {"notes": ["Its formation energy is from bcc Ba (space group Im-3m), hcp Gd (space group P6_3/mmc, antiferromagnetic in vdW-DF3-opt2, unlike the real metal), tetragonal In (space group I4/mmm) and trigonal Te (space group P3_121)."]}}], "meta-GGAs": [{"method": "LAK", "program": "VASP 6.6.1", "values": {"formation energy": -1.466}, "magnetic_order": "antiferromagnetic, undecided"}, {"method": "r²SCAN", "program": "our DFT code", "values": {"formation energy": -1.567, "cohesive energy": 3.99}, "magnetic_order": "antiferromagnetic", "vCPU_hours": 5.0, "longest_run": "Our DFT code, r²SCAN relaxation (36 atoms, 40 k-points, spin-polarised, 3 steps): 5.4 min on 16 vCPUs (AMD EPYC)"}, {"method": "r²SCAN", "program": "VASP 6.6.1", "values": {"formation energy": -1.568, "cohesive energy": 3.99}, "magnetic_order": "antiferromagnetic, undecided"}, {"method": "r²SCAN+D3", "program": "our DFT code", "values": {"formation energy": -1.57}, "magnetic_order": "antiferromagnetic", "vCPU_hours": 6.3, "longest_run": "Our DFT code, r²SCAN+D3 single point with band energies (36 atoms, 40 k-points, bands at 28 k-points, spin-polarised): 7.0 min on 16 vCPUs (AMD EPYC)", "notes_on_the_results": {"notes": ["Its formation energy is from bcc Ba (space group Im-3m), ferromagnetic hcp Gd (space group P6_3/mmc), fcc In (space group Fm-3m, not its usual form) and trigonal Te (space group P3_121)."]}}, {"method": "r²SCAN+D4", "program": "our DFT code", "values": {"formation energy": -1.568}, "magnetic_order": "antiferromagnetic", "vCPU_hours": 4.5, "longest_run": "Our DFT code, r²SCAN+D4 single point with band energies (36 atoms, 40 k-points, bands at 28 k-points, spin-polarised): 3.3 min on 16 vCPUs (AMD EPYC)", "notes_on_the_results": {"notes": ["Its formation energy is from bcc Ba (space group Im-3m), ferromagnetic hcp Gd (space group P6_3/mmc), fcc In (space group Fm-3m, not its usual form) and trigonal Te (space group P3_121)."]}}, {"method": "r²SCAN+rVV10", "program": "our DFT code", "values": {"formation energy": -1.562, "cohesive energy": 4.22}, "magnetic_order": "antiferromagnetic", "vCPU_hours": 4.6, "longest_run": "Our DFT code, r²SCAN+rVV10 single point with band energies (36 atoms, 40 k-points, bands at 28 k-points, spin-polarised): 3.3 min on 16 vCPUs (AMD EPYC)"}, {"method": "r²SCAN+rVV10, corrected for spin–orbit coupling", "program": "our DFT code", "structure_from": "r²SCAN+rVV10", "spin_orbit_shift_from": {"formation energy": "r²SCAN+rVV10+SOC in our DFT code"}, "values": {"formation energy": -1.556}, "vCPU_hours": 8.2, "longest_run": "Our DFT code, r²SCAN+rVV10+SOC single point with band energies (36 atoms, 6 k-points, bands at 11 k-points): 31 min on 16 vCPUs (AMD EPYC)"}], "hybrid functionals": [{"method": "B3LYP", "program": "our DFT code", "values": {"formation energy": -1.572}, "magnetic_order": "antiferromagnetic, undecided", "vCPU_hours": 24, "longest_run": "Our DFT code, B3LYP single point (36 atoms, 2 k-points, spin-polarised): 10 min on 32 vCPUs (AMD EPYC)"}, {"method": "HSE06", "program": "our DFT code", "values": {"formation energy": -1.523}, "magnetic_order": "ferromagnetic, undecided", "vCPU_hours": 18, "longest_run": "Our DFT code, HSE06 single point (36 atoms, 2 k-points, spin-polarised): 11 min on 32 vCPUs (Intel Xeon)"}, {"method": "HSE06+D3", "program": "our DFT code", "values": {"formation energy": -1.547}, "magnetic_order": "ferromagnetic, undecided", "vCPU_hours": 19, "longest_run": "Our DFT code, HSE06+D3 single point (36 atoms, 2 k-points, spin-polarised): 8.8 min on 32 vCPUs (AMD EPYC)", "notes_on_the_results": {"notes": ["Its formation energy is from bcc Ba (space group Im-3m), ferromagnetic hcp Gd (space group P6_3/mmc), fcc In (space group Fm-3m, not its usual form) and trigonal Te (space group P3_121)."]}}, {"method": "HSEsol", "program": "our DFT code", "values": {"formation energy": -1.523}, "magnetic_order": "ferromagnetic, undecided", "vCPU_hours": 51, "longest_run": "Our DFT code, HSEsol relaxation (36 atoms, 2 k-points, spin-polarised, 8 steps): 39 min on 32 vCPUs (AMD EPYC)"}, {"method": "PBE0", "program": "our DFT code", "values": {"formation energy": -1.55}, "magnetic_order": "antiferromagnetic, undecided", "vCPU_hours": 21, "longest_run": "Our DFT code, PBE0 single point (36 atoms, 2 k-points, spin-polarised): 7.4 min on 32 vCPUs (AMD EPYC)"}, {"method": "r²SCAN0", "program": "our DFT code", "values": {"formation energy": -1.695}, "magnetic_order": "antiferromagnetic, undecided", "vCPU_hours": 22, "longest_run": "Our DFT code, r²SCAN0 single point (36 atoms, 2 k-points, spin-polarised): 6.1 min on 32 vCPUs (AMD EPYC)", "notes_on_the_results": {"notes": ["Its formation energy is from bcc Ba (space group Im-3m), hcp Gd (space group P6_3/mmc, antiferromagnetic in the lowest state that our search found in r²SCAN0, unlike the real metal), tetragonal In (space group I4/mmm) and trigonal Te (space group P3_121)."]}}, {"method": "r²SCANh", "program": "our DFT code", "values": {"formation energy": -1.62}, "magnetic_order": "antiferromagnetic, undecided", "vCPU_hours": 28, "longest_run": "Our DFT code, r²SCANh single point (36 atoms, 4 k-points, spin-polarised): 13 min on 32 vCPUs (Intel Xeon)"}, {"method": "HSE06, corrected for spin–orbit coupling", "program": "our DFT code", "structure_from": "HSE06", "spin_orbit_shift_from": {"formation energy": "r²SCAN+SOC in our DFT code"}, "values": {"formation energy": -1.516}, "vCPU_hours": 1.5, "longest_run": "Our DFT code, r²SCAN+SOC single point with band energies (18 atoms, 10 k-points, bands at 8 k-points): 5.5 min on 16 vCPUs (AMD EPYC)"}]}, "without_a_value": [{"methods": ["r²SCAN in ABINIT"], "why": "It gave no result. It was stopped before it finished."}, {"methods": ["SCAN in VASP"], "why": "Our set-up doesn't run it."}, {"methods": ["revTPSS in VASP"], "why": "Our set-up doesn't run it."}, {"methods": ["MS2 in VASP"], "why": "Our set-up doesn't run it."}, {"methods": ["r²SCAN-L in VASP"], "why": "Our set-up doesn't run it."}, {"methods": ["OFR2 in VASP"], "why": "Our set-up doesn't run it."}]}